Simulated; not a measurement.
{"formula": "La3Au2In4", "space_group": "C2/m", "property": "optical response and colour of a metal", "method": {"name": "r²SCAN", "program": "dft", "known_error": "In our tests on 21 metals, its reflectance near 633 nm missed the measured one by 4 percentage points in the median, but by 19 to 28 in copper, TiN and AuAl₂, and in an earlier test by 38 in VN."}, "notes": ["The spectrum is that of independent particles, without local fields or spin–orbit coupling. The free electrons' damping isn't calculated, but taken as 0.1 eV. The transitions between bands are smeared by 0.1 eV, and their lifetimes, which would smooth peaks and dips, are left out.", "A reflectance is a flat surface's at normal incidence, and the colour is that of its mirror reflection in daylight. They and ε are means over polarisations. The film is free-standing and has that mean ε, and the sunlight is AM1.5G. The sphere is far smaller than the wavelength, and a value for a range is a mean over photon energy.", "r²SCAN puts the filled d bands of Au too high, so any transitions from them begin too low, in a true metal by some tenths of an eV. r²SCAN misplaces the f levels of La, so the transitions from or to them are unreliable.", "The lowest plasmon is taken as the first energy at which ε₁ rises through zero with an ε₂ under 2, or under 5 if that zero is sharp. The strongest peak of energy loss can lie far higher. Over 8 eV ε₁ often grazes zero, so the plasmon can be many eV wide, and another zero could have counted. Its energy hasn't been tested against measurement."], "values": {"unscreened_plasma_energy_of_free_electrons_eV": 2.28, "least_unscreened_plasma_energy_over_polarisations_eV": 1.94, "polarisation_of_plasmon_and_onset": "in the direction in which the crystal conducts best", "lowest_plasmon_eV": 11.59, "interband_onset_eV": null, "reflectance_percent": {"450 nm": 52, "550 nm": 55, "633 nm": 56, "650 nm": 55}, "permittivity_at_633_nm": {"ε1": 0.78, "ε2": 23}, "interband_ε2": {"0.5 eV": 32, "0.75 eV": 21, "1 eV": 36, "1.25 eV": 34, "1.5 eV": 30, "2 eV": 23, "3 eV": 12, "5 eV": 7.8}, "colour_CIELAB": {"L*": 79, "a*": 0, "b*": 3, "C*": 3}, "sunlight_absorbed_by_an_opaque_piece_percent": 45, "daylight_through_a_10_nm_film_percent": 22, "width_of_hyperbolic_range_eV": 0.0, "absorption_of_a_small_sphere_in_water_um2_per_um3": {"400 to 700 nm": 16, "700 to 1350 nm": 4.2}, "mean_interband_ε2_from_800_to_2500_nm": 30}, "structure": {"cell": {"a": 11.684, "b": 4.838, "c": 9.288, "beta": 112.91}, "sites": [["La", "2a", 0, 0, 0], ["La", "4i", 0.3218, 0, 0.3556], ["Au", "4i", 0.3981, 0, 0.7281], ["In", "4i", 0.0214, 0, 0.3562], ["In", "4i", 0.258, 0, 0.9161]], "relaxed_in": "r²SCAN", "starting_structure": "a calculated one from the Alexandria database"}, "ground_state": {"method": "r²SCAN", "program": "dft", "energy_above_hull_meV_per_atom": 9, "magnetic_order": "none"}, "notes_on_the_results": {"notes": ["The free electrons' plasma energy is 2.28 eV (2.6 nearly perpendicular to the bc plane, 2.2 along b and 1.9 at 3° from c). The plasmon is given for light polarised in the direction in which the crystal conducts best. That polarisation's ε₁ first rises through zero at 0.60 eV, but with an ε₂ of 21 that is too damped to count as a plasmon. The lowest zero that is sharp, or has little loss, is the plasmon at 11.59 eV.", "Up to 8 eV, the mean ε₂ of the transitions between bands has a local peak of 37 at 1.1 eV. For light polarised in the direction in which the crystal conducts best, the ε₂ of the transitions between bands is already over 1 at 0.3 eV, the lowest energy that is looked at, so no onset is given. A clear window, in which it stays under 1 just above the plasmon, is looked for only where the plasmon lies under 5 eV.", "At 633 nm, by axis, ε is −1.8 + 23i at 38° from a, 0.56 + 23i along b and 3.5 + 23i at 15° from c. Depending on the polarisation, the reflectance runs from 54 to 57%, a contrast of 3 points.", "The absorption of a small sphere of it in water has no strong, clear peak between 0.5 and 5 eV, but rises to 69 μm² per μm³ by 5 eV. The sphere's plasmon needs ε₁ near −3.5 and a small ε₂.", "From 1.85 eV to 2.48 eV, ε₁ is negative for one polarisation and positive for another, and that is the widest of several such stretches. But to count as hyperbolic it has to be larger in size than ε₂ in both, and no such range is 0.05 eV wide. Within that stretch it comes nearest at 2.12 eV, where ε is −4.7 + 21i at 51° from a and 3.9 + 22i at 29° from c."]}, "run_times": {"this_property": ["r²SCAN single point with independent-particle optics (9 atoms, 240 k-points, 120-point k-mesh for the optics, 166 bands, k·p interpolation between the k-points): 2.4 min on 4 vCPUs (AMD EPYC)."]}}